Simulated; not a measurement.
{"formula": "SrCuAlS3", "space_group": "P2_1/m", "property": "effective masses", "method": {"name": "r²SCAN without spin–orbit coupling or phonons, as the bare bands' conductivity masses, averaged over each edge's carriers at 300 K", "program": "The DFT code and BoltzTraP2 26.3.1", "known_error": "In our tests against HSE06 with spin–orbit coupling, r²SCAN's mean masses were 8% off for the electrons of 12 semiconductors and 13% off for the holes of nine, which were mostly too light."}, "notes": ["A carrier's mass is the harmonic mean over directions.", "The distance to the next band is the least at one k-point, among the states within 0.1 eV of the edge.", "The remaining notes are on the crystal's structure and ground state.", "r²SCAN puts Cu's and Ag's filled d levels too high, so such a compound's gap is typically 0.6 to 1.1 eV too narrow, and can close."], "structure": {"cell": {"a": 7.713, "b": 3.749, "c": 8.392, "beta": 106.39}, "sites": [["Sr", "2e", 0.2043, 0.25, 0.2541], ["Cu", "2e", 0.0737, 0.25, 0.5855], ["Al", "2e", 0.6684, 0.25, 0.15], ["S", "2e", 0.1222, 0.25, 0.8682], ["S", "2e", 0.5486, 0.25, 0.8559], ["S", "2e", 0.7555, 0.25, 0.45]], "relaxed_in": "r²SCAN", "starting_structure": "a calculated one from the Open Quantum Materials Database"}, "values": {"electron_mass_mₑ": 0.56, "electron_masses_by_direction_mₑ": {"along b": 0.27, "along [101]": 0.84, "at 6° from [10−1]": 1.9}, "electron_density_of_states_mass_mₑ": 0.78, "effective_density_of_conduction_states_at_300_K_per_cm3": 1.7e+19, "conduction_bottom_at": "Γ", "distance_to_the_next_conduction_band_eV": 0.19, "hole_mass_mₑ": 1.2, "hole_masses_by_direction_mₑ": {"along b": 0.42, "at 6° from the normal to the bc plane": 6.3, "at 6° from c": 24}, "hole_density_of_states_mass_mₑ": 2.7, "effective_density_of_valence_states_at_300_K_per_cm3": 1.1e+20, "valence_top_at": "Γ", "distance_to_the_next_valence_band_eV": 0.48}, "ground_state": {"method": "r²SCAN", "program": "dft", "energy_above_hull_meV_per_atom": 103, "magnetic_order": "none"}, "run_times": {"this_property": ["r²SCAN single point with band energies (12 atoms, 36 k-points, bands at 72 k-points): 17 s on 4 vCPUs (AMD EPYC).", "r²SCAN single point with band energies, 5 runs (12 atoms, 36 k-points): from 7 s (bands at 191 k-points) to 11 s (bands at 320 k-points) on 16 vCPUs (AMD EPYC), summing to 43 s.", "BoltzTraP2, band interpolation and Boltzmann transport (12 atoms, 3 bands, 585 irreducible k-points): 20 s on 4 vCPUs (AMD EPYC).", "Together these used 14 vCPU-minutes."]}}